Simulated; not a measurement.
{"formula": "CuAuF4", "space_group": "P-1", "property": "orbital make-up of the electronic states", "method": {"name": "r²SCAN, with Löwdin's projections of the states", "program": "our DFT code", "known_error": "In our tests on 61 crystals, our DFT code and VASP agreed within 0.05 eV on a centre and 1 point on a share nine times in ten, but another choice of orbitals often changes a share by 10 to 60% of itself, and typically moves a centre by 0.1 eV, or by 0.3 for an early metal's d and 0.7 for a metal's p."}, "notes": ["Our DFT code projects the states on free atoms' orbitals, made orthogonal by Löwdin's method, and our own script averages over energy, so counts and shares are approximate.", "A shell's centre is the mean energy of the middle 80% of its filled states, over all its element's atoms, and its marks are the means around their 10% and 90% points. Its count includes its share of the bonds, so a formally empty shell has one too.", "What a shell has below the lowest energy that is counted, as in the 2s bands of N, O and F, is left out, so its count can be short.", "Energies are from the valence-band top, and states are counted down to −12 eV. A shell may have gaps between its marks, so its centre is a mean and needn't be a level. Weight in a distant band can pull a mark far out, and the centre too.", "The shares of the highest filled and the lowest empty state are means over any states that are degenerate with them. Those within 0.3 eV can differ, since a flatter band nearby can outweigh that state.", "The rest of the states lies in shells that aren't named, such as most elements' outer s, or in no orbital, as between the atoms. Most metals' empty p shells aren't projected on, so their neighbours' counts and shares take in part of that weight.", "These states are calculated without spin–orbit coupling, which would split Au 5d.", "The remaining notes are on the crystal's structure and ground state.", "r²SCAN can choose the wrong magnetic order, or give one to a crystal that really has none."], "caution": "The crystal's structure or ground state is in some doubt; see the notes after the results.", "values": {"filled_shells": {"Cu 3d": {"electrons_per_atom": 9.1, "centre_eV": -1.84, "lower_mark_eV": -4.9, "upper_mark_eV": -0.6}, "Au 5d": {"electrons_per_atom": 9.1, "centre_eV": -2.67, "lower_mark_eV": -5.8, "upper_mark_eV": -0.9}, "F 2p": {"electrons_per_atom": 5.6, "centre_eV": -4.19, "lower_mark_eV": -6.3, "upper_mark_eV": -1.5}}, "shares_within_0.3_eV_of_the_valence_band_top_percent": {"Cu 3d": 32, "F 2p": 32, "Au 5d": 32, "the rest": 4}, "shares_within_0.3_eV_of_the_conduction_band_bottom_percent": {"Au 5d": 56, "F 2p": 32, "Cu 3d": 8, "the rest": 4}, "shares_of_the_highest_filled_state_percent": {"Au 5d": 47, "F 2p": 45, "Cu 3d": 5, "the rest": 3}, "shares_of_the_lowest_empty_state_percent": {"Au 5d": 57, "F 2p": 29, "Cu 3d": 9, "the rest": 5}}, "structure": {"cell": {"a": 5.341, "b": 5.579, "c": 6.083, "alpha": 69.4, "beta": 81.3, "gamma": 87.87}, "sites": [["Cu", "1a", 0, 0, 0], ["Cu", "1e", 0.5, 0.5, 0], ["Au", "2i", 0.2351, 0.6216, 0.5415], ["F", "2i", 0.1774, 0.9488, 0.2601], ["F", "2i", 0.2434, 0.2724, 0.825], ["F", "2i", 0.2687, 0.4474, 0.2771], ["F", "2i", 0.2753, 0.7527, 0.8265]], "relaxed_in": "r²SCAN", "starting_structure": "a calculated one from the Alexandria database"}, "ground_state": {"method": "r²SCAN", "program": "our DFT code", "energy_above_hull_meV_per_atom": 101, "magnetic_order": "antiferromagnetic"}, "notes_on_the_results": {"notes": ["The remaining notes are on the crystal's structure and ground state.", "The crystal's relaxation began in space group C2/c with 12 atoms in the primitive cell, and didn't keep that symmetry.", "Without a U, the gap in r²SCAN of a compound with moments on an open d shell can be several times too narrow."]}, "run_times": {"this_property": ["Our DFT code, r²SCAN single point with density of states (24 atoms, 80 k-points, 720-point k-mesh for the density of states, spin-polarised): 5.1 min on 16 vCPUs (AMD EPYC)."]}}